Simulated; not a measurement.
{"formula": "CdBeSe2", "space_group": "I-42d", "property": "Pockels effect", "method": {"name": "r²SCAN perturbation theory for χ⁽²⁾, the Raman tensors, the Born charges and the vibrations at Γ, in a clamped cell at 0 K and at low optical frequency", "program": "The DFT code, with our own scripts for combining those by Veithen, Gonze and Ghosez's formula", "known_error": "In our tests on ten bulk crystals with gaps over 1.5 eV in r²SCAN, a main entry was typically 16% from the measured one and 0.6 to 1.3 times it, but three or four times off against films of AlN and GaN, and other entries were rougher."}, "notes": ["r is in Voigt's notation, with x, y and z along a, b and c. Symmetry gives the entries that aren't listed, and all change sign in the inverted crystal.", "Each largest value is over all polarisations of the light and directions of the field. The field's sense, which isn't given, is the one that makes r positive, and its parts' signs follow that.", "A field E changes the refractive index n by −n³rE/2.", "A direction in square brackets is a lattice vector's.", "The remaining notes are on the crystal's structure and ground state.", "The gap in r²SCAN is typically 20 to 30% too narrow, by our tests."], "structure": {"cell": {"a": 5.731, "c": 10.8}, "sites": [["Cd", "4a", 0, 0, 0], ["Be", "4b", 0, 0, 0.5], ["Se", "8d", 0.3088, 0.25, 0.125]], "relaxed_in": "r²SCAN", "starting_structure": "a calculated one from the Alexandria database"}, "values": {"largest_r_pm_per_V": 2.46, "largest_n3r_pm_per_V": 38.8, "largest_n3r_over_the_permittivity_along_the_field_pm_per_V": 4.15, "of_the_largest_r": {"light_polarised": "along [110]", "field": "along c", "electrons_part_pm_per_V": 1.55, "ions_part_pm_per_V": 0.91, "clamped_permittivity_along_the_field": 9.36, "vibrations_that_give_most": [{"frequency_cm-1": 90, "part_pm_per_V": 1.82, "kinetic_energy": "48% on Se and 46% on Cd"}, {"frequency_cm-1": 190, "part_pm_per_V": -0.59, "kinetic_energy": "86% on Se and 13% on Cd"}, {"frequency_cm-1": 435, "part_pm_per_V": -0.32, "kinetic_energy": "90% on Be and 10% on Se"}]}, "r_pm_per_V": {"r63": -2.46, "r41": -1.69}, "electrons_parts_pm_per_V": {"r63": -1.55, "r41": -1.67}, "ions_parts_pm_per_V": {"r63": -0.91, "r41": -0.02}, "refractive_indices_for_light_polarised": {"across c": 2.509, "along c": 2.416}}, "ground_state": {"method": "r²SCAN", "program": "dft", "energy_above_hull_meV_per_atom": 29, "magnetic_order": "none"}, "notes_on_the_results": {"notes": ["The electrons' response keeps r²SCAN's own gap, which is about 2.3 eV on its k-mesh, though a mesh can miss the band edges. The cell is clamped, as above its acoustic resonances, so the part that a piezoelectric strain adds is left out.", "The product n³r is largest for about the same light and field as r.", "The ratio of n³r to the clamped permittivity along the field is largest for about the same light and field as r."]}, "run_times": {"this_property": ["r²SCAN DFPT Raman tensors and χ⁽²⁾ with their ground state (8 atoms, 4×4×4 k-mesh, 7×7×7 k-mesh for the density and further k-points of its own for the field's response): 92 s on 16 vCPUs (AMD EPYC).", "r²SCAN DFPT Γ-point phonons, permittivity and Born charges with their ground state (8 atoms, 5×5×5 k-mesh, further k-points of its own for the field's response): 42 s on 16 vCPUs (AMD EPYC).", "Together these used 36 vCPU-minutes."]}}